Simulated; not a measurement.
{"formula": "Ca4RhIr", "space_group": "C2/c", "property": "optical response and colour of a metal", "method": {"name": "r²SCAN", "program": "dft", "known_error": "In our tests on 21 metals, its reflectance near 633 nm missed the measured one by 4 percentage points in the median, but by 19 to 28 in copper, TiN and AuAl₂, and in an earlier test by 38 in VN."}, "notes": ["The spectrum is that of independent particles, without local fields or spin–orbit coupling. The free electrons' damping isn't calculated, but taken as 0.1 eV. The transitions between bands are smeared by 0.1 eV, and their lifetimes, which would smooth peaks and dips, are left out.", "A reflectance is a flat surface's at normal incidence, and the colour is that of its mirror reflection in daylight. They and ε are means over polarisations. The film is free-standing and has that mean ε, and the sunlight is AM1.5G. The sphere is far smaller than the wavelength, and a value for a range is a mean over photon energy.", "The lowest plasmon is taken as the first energy at which ε₁ rises through zero with an ε₂ under 2, or under 5 if that zero is sharp. The strongest peak of energy loss can lie far higher. Over 8 eV ε₁ often grazes zero, so the plasmon can be many eV wide, and another zero could have counted. Its energy hasn't been tested against measurement."], "values": {"unscreened_plasma_energy_of_free_electrons_eV": 2.66, "least_unscreened_plasma_energy_over_polarisations_eV": 2.2, "polarisation_of_plasmon_and_onset": "in the direction in which the crystal conducts best", "lowest_plasmon_eV": 8.88, "interband_onset_eV": null, "reflectance_percent": {"450 nm": 44, "550 nm": 46, "633 nm": 50, "650 nm": 51}, "permittivity_at_633_nm": {"ε1": -1.7, "ε2": 13}, "interband_ε2": {"0.5 eV": 36, "0.75 eV": 31, "1 eV": 27, "1.25 eV": 21, "1.5 eV": 17, "2 eV": 13, "3 eV": 8.9, "5 eV": 4.6}, "plasmonic_quality_−ε1/ε2_at_633_nm": 0.13, "colour_CIELAB": {"L*": 74, "a*": 2, "b*": 3, "C*": 4}, "sunlight_absorbed_by_an_opaque_piece_percent": 48, "daylight_through_a_10_nm_film_percent": 36, "width_of_hyperbolic_range_eV": 0.0, "absorption_of_a_small_sphere_in_water_um2_per_um3": {"400 to 700 nm": 23, "700 to 1350 nm": 7.0}, "mean_interband_ε2_from_800_to_2500_nm": 26}, "structure": {"cell": {"a": 9.063, "b": 13.144, "c": 6.295, "beta": 123.58}, "sites": [["Ca", "8f", 0.1304, 0.1795, 0.0934], ["Ca", "8f", 0.194, 0.4436, 0.2598], ["Rh", "4e", 0, 0.0047, 0.25], ["Ir", "4e", 0, 0.6374, 0.25]], "relaxed_in": "r²SCAN", "starting_structure": "a calculated one from the Alexandria database"}, "ground_state": {"method": "r²SCAN", "program": "dft", "energy_above_hull_meV_per_atom": 20, "magnetic_order": "none"}, "notes_on_the_results": {"notes": ["The free electrons' plasma energy is 2.66 eV (3.2 at 8° from c, 2.5 along b and 2.2 nearly perpendicular to the bc plane). The plasmon is given for light polarised in the direction in which the crystal conducts best. With the transitions between bands, the lowest plasmon lies at 8.88 eV, where that polarisation's ε₁ rises through zero and ε₂, with the free electrons' part, is 0.97.", "For light polarised in the direction in which the crystal conducts best, the ε₂ of the transitions between bands is already over 1 at 0.3 eV, the lowest energy that is looked at, so no onset is given. A clear window, in which it stays under 1 just above the plasmon, is looked for only where the plasmon lies under 5 eV.", "At 633 nm, by axis, ε is −3.8 + 11i at 17° from c, −1.5 + 13i at 50° from a and 0.28 + 16i along b. Depending on the polarisation, the reflectance runs from 49 to 52%, a contrast of 3 points.", "The absorption of a small sphere of it in water has no strong, clear peak between 0.5 and 5 eV, but rises to 98 μm² per μm³ by 5 eV. The sphere's plasmon needs ε₁ near −3.5 and a small ε₂.", "From 0.36 eV to 2.00 eV, ε₁ is negative for one polarisation and positive for another, and that is the widest of several such stretches. But to count as hyperbolic it has to be larger in size than ε₂ in both, and no such range is 0.05 eV wide. Within that stretch it comes nearest at 1.20 eV, where ε is −9.9 + 25i at 15° from c and 5.1 + 20i along b."]}, "run_times": {"this_property": ["r²SCAN single point with independent-particle optics (12 atoms, 225 k-points, 221 bands, k·p interpolation between the k-points): 87 s on 16 vCPUs (AMD EPYC)."]}}